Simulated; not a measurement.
{"material": "amorphous SiO₂/largely crystalline HfO₂ with an oxide layer of 50% Ac and 50% Tl, at 3.6×10¹⁴ cations/cm²", "family": "thinner and thicker dipole layers between amorphous silica and largely crystalline hafnia", "design": {"dopant": "Ac", "codopant": "Tl", "share": 50, "cations": 4}, "added_cations_1e14_per_cm2": {"Ac": 1.81, "Tl": 1.81}, "method": "Learned potentials made this structure. NEP89 quenched the two films, and PET-MAD relaxed them, and then, with every mass set to 25 u, melted the middle of the stack at 5000 K, held it at 3200 K for 4.5 ps, cooled it to 1400 K in 9 ps and then to 100 K, and relaxed it. r²SCAN at 500 eV (PAW, Γ point, dipole correction) then relaxed it for up to 12 steps, towards 0.12 eV/Å. Atoms tagged 0 stayed where the potentials put them, and those tagged 2 moved as one body. The undoped stacks' and crystalline oxides' values were calculated beforehand in the DFT code, with the same PAW files. A threshold shift is the vacuum step of a blank, which is the same stack with a layer of HfO₂, less this stack's. The blank's layer has as many cations as this one. What HSE06 adds to the blank is taken from a blank with eight. No cell was tested for whether bonds still join the silica to the hafnia.", "check_against_measurements": "At this dose the method failed its check. With La, Al and Y, mean shifts from the blank were 0.165 V off, where predicting no shift gives 0.166, though the three came out in the measured order. From the stack with no layer, which wasn't the check's zero, they were 0.05 V off. The measured values were interpolated or scaled from other doses, and the other elements and quantities are unchecked at this one. No measured shift was compared for Ac. No measured shift was compared for Tl.", "limits": "There is no silicon channel, gate metal or fixed charge, and the layer was put at the interface by hand. The potentials have no explicit long-range electrostatics. PET-MAD's energies favour large dipoles more than r²SCAN's do, so it probably exaggerates differences between layers. The slab's free faces can set its gap. The melt's height is fixed by an assumed volume for each oxide, which the added thickness mostly repeats.", "note": "This is one small glass. Its step scatters from glass to glass by 0.6 to 1.2 V, depending on the layer, so only the mean of many is a prediction. A state's shares are as the DFT code divides it among the atoms, and another division would give other shares.", "zero_of_the_shifts": "The blank only adds HfO₂ to HfO₂, which should shift nothing, yet its vacuum step lies 0.21 ± 0.05 V from that of the stack with no layer, for an unknown cause. So the zero of these shifts is unsure by about that much, and those from the blank were mostly more negative than the measured ones.", "threshold_shift_of_all_cells_V": {"mean": -0.551, "standard_error": 0.073, "cells": 127, "mean_from_the_stack_with_no_layer": -0.332}, "r2SCAN": {"vacuum_step_hafnia_less_silica_eV": -0.636, "slab_gap_eV": 4.359, "highest_filled_state_shares": {"O": 0.77, "Si": 0.0, "Hf": 0.05, "Ac": 0.0, "Tl": 0.18}, "lowest_empty_state_shares": {"O": 0.37, "Si": 0.02, "Hf": 0.11, "Ac": 0.02, "Tl": 0.47}, "threshold_shift_V": -1.444, "largest_force_left_eV_per_angstrom": 0.113, "dopants": {"Ac": {"effective_coordination_number": 4.98, "oxygen_bond_angstrom": 2.509, "share_of_its_oxygens_on_Si": 0.6, "share_of_its_oxygens_on_Hf": 0.5}, "Tl": {"effective_coordination_number": 3.12, "oxygen_bond_angstrom": 2.649, "share_of_its_oxygens_on_Si": 0.43, "share_of_its_oxygens_on_Hf": 0.86}}, "Si_O_Si_bridges": 43, "oxygens_on_one_Si": 10, "O_O_bonds": 0}, "structure_from_the_learned_potentials": {"cell_angstrom": [10.5, 10.5, 28.0], "elements": "O O O O O Si O Si O O O O Si O Si O Si O Si O O O O Si O Si Si Si O Si O O O Si O Si Si O Si Si O O Si O O Si O Si O O O O O O O Si Si O O O O Si O O O O O O Si O O Si O Hf O O O O Hf Hf O O Hf O O Hf O O Hf O Hf O O O O O Hf O Hf O O O O O O O Hf O O O Hf Hf Hf O O Hf O Hf Hf O O O Hf Hf Hf O O O O O O Hf Hf Hf O O Hf O O O O O O Hf O O O O Ac Tl Ac Tl", "tags": "00010111010101100110000000010110111000000010110111001100010111111011110112222121121122112121222212112222122121122112121222111122211211121111121211111111", "positions_angstrom": [[1.98, 3.914, 7.952], [7.871, 2.614, 8.07], [5.545, 5.747, 6.574], [4.382, 7.526, 9.621], [4.013, 0.08, 5.994], [8.939, 1.213, 14.002], [3.774, 5.256, 10.675], [10.401, 4.402, 11.671], [9.98, 6.447, 5.192], [6.611, 3.661, 12.522], [4.756, 4.007, 8.342], [7.344, 1.348, 13.671], [0.583, 4.335, 8.682], [6.486, 8.959, 10.429], [3.389, 9.284, 12.04], [0.914, 9.46, 8.931], [7.845, 2.907, 6.455], [0.081, 2.77, 11.636], [2.088, 10.442, 9.542], [8.814, 4.104, 5.934], [8.344, 1.584, 5.619], [6.611, 7.559, 8.251], [1.002, 4.284, 5.538], [5.262, 9.753, 6.61], [1.362, 9.98, 6.418], [8.335, 0.04, 6.142], [10.143, 5.045, 6.033], [10.304, 1.203, 11.272], [5.351, 8.254, 5.986], [7.046, 5.212, 15.397], [7.366, 8.478, 13.049], [2.798, 0.661, 8.245], [8.822, 4.941, 11.611], [6.233, 8.416, 11.94], [3.406, 0.087, 17.388], [9.176, 7.733, 5.831], [5.084, 4.227, 6.772], [10.095, 8.07, 7.127], [2.203, 3.553, 6.364], [0.196, 9.522, 7.483], [6.27, 3.27, 6.204], [4.989, 9.603, 8.197], [6.376, 2.672, 13.777], [9.394, 0.018, 7.397], [9.343, 0.873, 9.999], [4.766, 4.085, 9.981], [2.123, 1.965, 6.059], [4.152, 6.769, 11.032], [4.98, 9.338, 12.54], [6.3, 4.701, 10.243], [6.756, 10.362, 6.481], [8.835, 9.25, 5.213], [3.251, 9.822, 10.484], [3.071, 7.66, 11.91], [10.26, 2.956, 8.854], [2.582, 0.539, 6.646], [6.294, 7.138, 6.704], [2.664, 10.274, 13.036], [7.734, 7.048, 6.023], [5.566, 6.914, 11.861], [8.044, 2.811, 10.544], [7.429, 4.113, 11.233], [8.486, 5.912, 15.157], [0.554, 4.762, 13.124], [1.305, 0.826, 10.711], [10.331, 5.324, 7.635], [4.278, 2.781, 10.76], [0.626, 4.904, 10.249], [8.86, 2.266, 9.279], [4.893, 2.124, 13.937], [3.7, 4.014, 5.956], [5.615, 8.456, 9.147], [1.834, 2.363, 18.943], [1.886, 7.393, 21.28], [5.383, 0.71, 22.808], [0.135, 1.023, 20.982], [5.382, 3.517, 22.746], [1.787, 4.916, 18.965], [8.886, 2.143, 21.275], [5.3, 1.181, 17.654], [1.92, 8.197, 18.99], [1.883, 0.71, 22.803], [3.556, 4.005, 18.674], [9.423, 2.736, 14.27], [5.387, 8.77, 22.754], [5.386, 7.394, 21.284], [4.33, 8.073, 16.864], [8.744, 10.159, 18.621], [3.636, 10.058, 22.379], [3.675, 5.389, 17.18], [0.137, 10.06, 22.378], [7.094, 5.052, 17.065], [3.635, 1.024, 20.988], [8.886, 5.957, 22.805], [5.381, 5.956, 22.808], [7.139, 8.802, 20.803], [1.953, 1.553, 17.083], [0.135, 6.276, 20.986], [8.966, 1.143, 17.307], [5.379, 7.621, 19.135], [1.884, 5.956, 22.801], [3.635, 6.277, 20.985], [1.882, 3.517, 22.74], [7.135, 6.278, 20.992], [9.088, 0.396, 15.378], [3.629, 3.546, 20.79], [0.133, 4.806, 22.37], [5.38, 10.207, 19.068], [0.135, 8.797, 20.8], [1.816, 2.576, 15.142], [0.158, 3.881, 18.652], [3.631, 4.807, 22.372], [5.384, 2.142, 21.279], [8.949, 2.402, 19.11], [0.026, 5.049, 16.706], [7.136, 10.06, 22.384], [5.46, 2.403, 19.208], [1.884, 2.142, 21.272], [7.076, 9.011, 18.651], [1.888, 8.768, 22.749], [8.884, 3.518, 22.744], [0.13, 3.548, 20.787], [8.96, 6.4, 17.308], [5.368, 6.324, 17.466], [0.043, 8.937, 18.6], [10.32, 7.813, 16.991], [7.133, 3.551, 20.793], [7.135, 1.028, 20.994], [8.887, 8.769, 22.757], [0.547, 0.124, 17.588], [9.768, 0.582, 12.686], [7.133, 4.807, 22.377], [7.183, 3.694, 18.714], [3.764, 8.961, 18.612], [8.858, 7.65, 19.124], [8.89, 0.711, 22.805], [0.289, 3.83, 15.081], [3.796, 2.581, 17.196], [5.444, 4.898, 18.952], [5.814, 6.262, 15.273], [7.157, 2.212, 17.283], [3.644, 8.8, 20.798], [7.208, 7.657, 17.115], [8.886, 7.396, 21.285], [10.478, 2.57, 16.947], [6.793, 3.697, 14.961], [8.92, 4.966, 18.795], [6.604, 10.232, 16.879], [6.009, 8.794, 15.107], [9.696, 7.543, 13.464], [2.972, 2.13, 12.682], [2.094, 6.794, 15.959]]}, "structure_after_r2SCAN": {"cell_angstrom": [10.5, 10.5, 28.0], "elements": "O O O O O Si O Si O O O O Si O Si O Si O Si O O O O Si O Si Si Si O Si O O O Si O Si Si O Si Si O O Si O O Si O Si O O O O O O O Si Si O O O O Si O O O O O O Si O O Si O Hf O O O O Hf Hf O O Hf O O Hf O O Hf O Hf O O O O O Hf O Hf O O O O O O O Hf O O O Hf Hf Hf O O Hf O Hf Hf O O O Hf Hf Hf O O O O O O Hf Hf Hf O O Hf O O O O O O Hf O O O O Ac Tl Ac Tl", "tags": "00010111010101100110000000010110111000000010110111001100010111111011110112222121121122112121222212112222122121122112121222111122211211121111121211111111", "positions_angstrom": [[1.98, 3.914, 7.952], [7.871, 2.614, 8.07], [5.545, 5.747, 6.574], [4.4, 7.496, 9.606], [4.013, 0.08, 5.994], [9.21, 1.521, 13.941], [3.888, 5.225, 10.735], [10.448, 4.519, 11.577], [9.98, 6.447, 5.192], [6.541, 3.656, 12.398], [4.756, 4.007, 8.342], [7.583, 1.585, 13.713], [0.583, 4.335, 8.682], [6.514, 9.023, 10.339], [3.47, 9.267, 12.031], [0.914, 9.46, 8.931], [7.845, 2.907, 6.455], [0.205, 2.901, 11.544], [2.112, 10.431, 9.542], [8.814, 4.104, 5.934], [8.344, 1.584, 5.619], [6.611, 7.559, 8.251], [1.002, 4.284, 5.538], [5.262, 9.753, 6.61], [1.362, 9.98, 6.418], [8.335, 0.04, 6.142], [10.143, 5.045, 6.033], [10.43, 1.328, 11.214], [5.351, 8.254, 5.986], [7.369, 5.666, 15.087], [7.566, 8.632, 12.83], [2.798, 0.661, 8.245], [8.841, 4.954, 11.542], [6.346, 8.452, 11.846], [3.755, 0.659, 17.096], [9.176, 7.733, 5.831], [5.084, 4.227, 6.772], [10.095, 8.07, 7.127], [2.203, 3.553, 6.364], [0.196, 9.522, 7.483], [6.27, 3.27, 6.204], [4.989, 9.603, 8.197], [6.559, 2.88, 13.814], [9.394, 0.018, 7.397], [9.435, 0.894, 9.994], [4.847, 4.076, 9.968], [2.123, 1.965, 6.059], [4.256, 6.753, 11.042], [5.085, 9.365, 12.458], [6.385, 4.712, 10.137], [6.756, 10.362, 6.481], [8.835, 9.25, 5.213], [3.252, 9.753, 10.464], [3.193, 7.633, 11.949], [10.26, 2.956, 8.854], [2.582, 0.539, 6.646], [6.294, 7.138, 6.704], [2.761, 10.271, 13.024], [7.734, 7.048, 6.023], [5.719, 6.94, 11.772], [8.069, 2.775, 10.558], [7.461, 4.12, 11.176], [8.867, 6.218, 14.805], [0.666, 5.05, 12.923], [1.412, 0.895, 10.682], [10.331, 5.324, 7.635], [4.413, 2.736, 10.709], [0.641, 5.02, 10.163], [8.868, 2.253, 9.276], [5.166, 2.184, 14.188], [3.7, 4.014, 5.956], [5.61, 8.454, 9.131], [2.171, 2.948, 18.667], [2.247, 7.992, 20.964], [5.744, 1.309, 22.492], [0.496, 1.622, 20.665], [5.743, 4.116, 22.429], [2.14, 5.503, 18.64], [9.247, 2.742, 20.959], [5.64, 1.767, 17.362], [2.294, 8.743, 18.688], [2.244, 1.309, 22.487], [3.909, 4.607, 18.354], [9.64, 3.064, 14.109], [5.748, 9.369, 22.438], [5.748, 7.993, 20.968], [4.724, 8.672, 16.538], [9.135, 10.7, 18.444], [3.997, 10.658, 22.063], [4.023, 5.979, 16.848], [0.498, 10.66, 22.061], [7.45, 5.602, 16.756], [3.996, 1.623, 20.671], [9.247, 6.557, 22.489], [5.742, 6.555, 22.491], [7.5, 9.401, 20.486], [2.288, 2.09, 16.832], [0.496, 6.875, 20.669], [9.273, 1.664, 17.131], [5.752, 8.202, 18.806], [2.245, 6.556, 22.485], [3.996, 6.876, 20.669], [2.243, 4.116, 22.424], [7.496, 6.877, 20.676], [9.465, 0.729, 15.297], [3.99, 4.146, 20.474], [0.494, 5.405, 22.054], [5.72, 10.788, 18.761], [0.496, 9.396, 20.483], [2.068, 3.021, 14.866], [0.516, 4.459, 18.357], [3.992, 5.406, 22.055], [5.745, 2.742, 20.962], [9.291, 2.983, 18.834], [0.389, 5.583, 16.411], [7.498, 10.659, 22.067], [5.799, 3.003, 18.89], [2.245, 2.741, 20.956], [7.445, 9.568, 18.348], [2.25, 9.367, 22.433], [9.245, 4.118, 22.428], [0.491, 4.147, 20.471], [9.317, 6.945, 16.985], [5.722, 6.895, 17.108], [0.415, 9.461, 18.291], [10.677, 8.347, 16.668], [7.494, 4.15, 20.476], [7.496, 1.627, 20.678], [9.248, 9.368, 22.441], [0.921, 0.668, 17.367], [9.933, 0.763, 12.654], [7.494, 5.407, 22.06], [7.529, 4.292, 18.409], [4.13, 9.527, 18.291], [9.212, 8.194, 18.801], [9.251, 1.31, 22.488], [0.488, 4.258, 14.869], [4.109, 3.164, 16.912], [5.802, 5.498, 18.628], [6.185, 6.763, 14.96], [7.514, 2.805, 17.003], [4.005, 9.4, 20.482], [7.59, 8.229, 16.774], [9.248, 7.995, 20.969], [10.786, 3.094, 16.702], [7.014, 4.137, 14.734], [9.271, 5.544, 18.491], [7.078, 10.857, 16.697], [6.426, 9.483, 14.856], [9.964, 7.831, 13.061], [3.229, 2.158, 12.708], [2.443, 7.367, 15.555]]}, "run_times": ["melt and quench of 2 cells with the learned potential PET-MAD, 64 runs (152 atoms): 2,760 to 8,044 s each on 4 vCPUs (AMD EPYC).", "r²SCAN relaxation, 127 runs (152 atoms): 263 to 1,882 s each on 16 vCPUs (AMD EPYC, Intel Xeon).", "HSE06 single point, 4 runs (152 atoms): 665 to 1,235 s each on 16 vCPUs (AMD EPYC, Intel Xeon)."]}